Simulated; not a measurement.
{"formula": "ZrTiO4", "space_group": "I4_1md", "property": "spin–orbit splittings at the band edges", "method": {"name": "r²SCAN with spin–orbit coupling", "program": "dft", "known_error": "In our tests on 11 semiconductors with no atom heavier than tellurium, r²SCAN's split-off energies were typically 5% under the measured ones (in Carrier and Wei, arXiv:cond-mat/0403409), while its gaps are usually too narrow, and its spin splittings have had only one test against measurement (Sakano et al., arXiv:1205.3005)."}, "notes": ["The bands, and so the gap, were made self-consistent with spin–orbit coupling, with no atom moved.", "Coordinates of k are in the reciprocal axes of the conventional cell.", "The remaining notes are on the crystal's structure and ground state.", "The gap in r²SCAN is typically 20 to 30% too narrow, by our tests."], "structure": {"cell": {"a": 6.696, "c": 6.219}, "sites": [["Zr", "4a", 0, 0, 0], ["Ti", "4a", 0, 0, 0.4996], ["O", "8b", 0, 0.1915, 0.2669], ["O", "8b", 0, 0.1964, 0.7361]], "relaxed_in": "r²SCAN", "starting_structure": "a calculated one from the Alexandria database"}, "values": {"r²SCAN_gap_without_the_coupling_eV": 2.75, "r²SCAN_gap_with_the_coupling_eV": 2.74, "valence_top_at": "Γ", "conduction_bottom_at": "zone-boundary point k = (0.5, 0.5, 0)", "valence_spin_splitting_meV": 0, "valence_spin_splitting_coefficient_α_eV_Å": "under 0.05", "conduction_spin_splitting_meV": 0, "conduction_spin_splitting_coefficient_α_eV_Å": 0.08}, "measured": ["Measured on ZrTiO4 (alloy, Pbcn): band gap 3.65 eV (diffuse reflectance at room temperature)."], "ground_state": {"method": "r²SCAN", "program": "dft", "energy_above_hull_meV_per_atom": 63, "magnetic_order": "none"}, "notes_on_the_results": {"notes": ["Without the coupling, neither edge is a threefold level that lies clear of the other bands, so no split-off energy is given.", "Spins at the valence edge: the band's two branches lie within 1 meV of each other. Near Γ they have no splitting that is linear in k, or one with a coefficient under 0.05 eV Å.", "Spins at the conduction edge: the band's two branches lie within 1 meV of each other. Near the zone-boundary point k = (0.5, 0.5, 0) they part by 2αk, with a linear coefficient α of 0.08 eV Å along [1 1 0] and next to nothing across it. The spins keep mostly to one axis, along [1 −1 0]. Their component along it makes up 100% of their squared length, with each direction of k weighted by its splitting squared. The points that are equivalent to it, or nearly, have other axes, and over them all the share is 50%. Rashba's pattern makes up 50% of the spins' squared length, with the same weights.", "The remaining notes are on the crystal's structure and ground state.", "Another structure of this formula, one from Alexandria in space group P2/c, lies 59 meV per atom below the crystal."]}, "run_times": {"this_property": ["r²SCAN+SOC single point with band energies (12 atoms, 4×4×4 k-mesh, with a search for the band edges over many further k-points): 17 s on 16 vCPUs (AMD EPYC)."]}}